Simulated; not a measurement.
{"formula": "La3Co2Si4", "space_group": "C2/m", "property": "electric field gradients and quadrupole couplings", "method": {"name": "r²SCAN", "program": "dft", "known_error": "In our tests on 74 crystals, none a known magnet or with a U, 83 quadrupole couplings lay typically 10% from the measured ones, but small ones can be far off, and in four salts with nearly degenerate d orbitals Fe's Mössbauer splittings were mostly 1.6 to 3 times too large."}, "notes": ["The gradients are for atoms at rest. Vzz is the tensor's principal value of largest size. A coupling is the size of eQVzz/h, for the isotope's tabulated quadrupole moment Q (Stone, IAEA, INDC(NDS)-0833, 2021). A site's number counts its element's sites in the structure's order.", "The gradients are those of the magnetic state, whose order, uneven filling of the orbitals or slight distortion can give a site a gradient or an asymmetry that the structure's symmetry forbids. Where it makes a site's atoms differ, the largest is given. An NQR line leaves out the hyperfine field of that order, which would split it.", "The remaining notes are on the crystal's structure and ground state.", "r²SCAN puts the magnetic metals Cr, Fe and Co too low in energy beside many of their compounds, so one that has been made can seem unstable, most of all where that element is among its competing phases."], "caution": "Some of these results are doubtful; see the notes after them.", "structure": {"cell": {"a": 11.572, "b": 4.073, "c": 8.097, "beta": 108.01}, "sites": [["La", "2a", 0, 0, 0], ["La", "4i", 0.3963, 0, 0.3191], ["Co", "4i", 0.2963, 0, 0.6376], ["Si", "4i", 0.1282, 0, 0.3961], ["Si", "4i", 0.2775, 0, 0.9206]], "relaxed_in": "r²SCAN", "starting_structure": "a calculated one from the Alexandria database"}, "values": {"sites": {"La1": {"Vzz_1e21_V_per_m2": -4.32, "asymmetry": 0.98, "isotope": "139La", "quadrupole_coupling_size_MHz": 21.5, "highest_NQR_line_MHz": 4.13}, "La2": {"Vzz_1e21_V_per_m2": 18.4, "asymmetry": 0.16, "isotope": "139La", "quadrupole_coupling_size_MHz": 91.6, "highest_NQR_line_MHz": 19.6}, "Co": {"Vzz_1e21_V_per_m2": -4.86, "asymmetry": 1.0, "isotope": "59Co", "quadrupole_coupling_size_MHz": 49.4, "highest_NQR_line_MHz": 9.45}, "Si1": {"Vzz_1e21_V_per_m2": 3.05, "asymmetry": 0.78}, "Si2": {"Vzz_1e21_V_per_m2": -4.31, "asymmetry": 0.61}}}, "ground_state": {"method": "r²SCAN", "program": "dft", "energy_above_hull_meV_per_atom": 67, "magnetic_order": "antiferromagnetic"}, "notes_on_the_results": {"notes": ["By Löwdin's projections, Co's d orbitals hold 7.95 electrons, and dxy + dx²−y² − (dxz + dyz)/2 − dz² is −0.17, with z along the axis of Vzz. These counts move charge from anions to cations, so they compare only between sites with like neighbours, and to about 0.03 electron. A positive imbalance makes Vzz more positive, but uneven p orbitals, which aren't counted, often outweigh it.", "At La1, La2, Si1 and Si2, a coarser mesh of k-points may change the gradient by up to a quarter, or by 0.04 × 10²¹ V/m² where it is small.", "Where the asymmetry is near 1, Vzz's sign and axis say little.", "The remaining notes are on the crystal's structure and ground state.", "DFT often gives a metal weak moments that the real one lacks, so this one's may not be real."]}, "run_times": {"this_property": ["r²SCAN single point with electric field gradients, 2 runs (18 atoms, spin-polarised): 66 s (280 k-points) and 2.4 min (594 k-points) on 16 vCPUs (AMD EPYC).", "r²SCAN single point (18 atoms, 288 k-points, spin-polarised): 1.7 min on 16 vCPUs (AMD EPYC).", "Together these used 82 vCPU-minutes."]}}